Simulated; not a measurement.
{"formula": "K14Ba2O9", "space_group": "P-3", "property": "relaxed structure and formation energy", "method": {"name": "r²SCAN", "program": "dft", "known_error": "On oxides and halides in our tests, it missed measured formation enthalpies by 0.07 eV per atom and volumes by 1% on average. Its competing phases and elements may have used any of our builds. Put on one zero, their energies agreed within 0.13 meV per atom in nine of ten, but about one magnetic run in fifty ended in another state."}, "notes": ["A learned potential took the relaxation's first steps, and DFT finished it. No distortion of lower symmetry was looked for, except any that an order of spins or orbitals brings, so the crystal may be unstable against one.", "The hull is built from a list of measured and predicted phases of these elements, in the same method. Most of those were relaxed by a learned potential and then loosely by DFT, which in a few left the potential's cell as it was.", "A label such as K1 counts that element's sites, in the structure's order.", "The formation energy is relative to bcc K, bcc Ba and O₂ molecules.", "Our list of phases has no other structure of this formula, so none was compared.", "The gap in r²SCAN is typically 20 to 30% too narrow, by our tests."], "structure": {"cell": {"a": 7.824, "c": 10.909}, "sites": [["K", "2c", 0, 0, 0.2567], ["K", "6g", 0.0511, 0.3591, 0.0918], ["K", "6g", 0.0676, 0.6937, 0.412], ["Ba", "2d", "1/3", "2/3", 0.7418], ["O", "1a", 0, 0, 0], ["O", "2d", "1/3", "2/3", 0.9739], ["O", "6g", 0.048, 0.7012, 0.6598]], "relaxed_in": "r²SCAN", "before_relaxation": {"source": "a calculated one from the Alexandria database", "space_group": "P-3", "cell": {"a": 7.979, "c": 11.034}, "sites": [["K", "2c", 0, 0, 0.2561], ["K", "6g", 0.0562, 0.3621, 0.092], ["K", "6g", 0.0709, 0.696, 0.412], ["Ba", "2d", "1/3", "2/3", 0.7417], ["O", "1a", 0, 0, 0], ["O", "2d", "1/3", "2/3", 0.9744], ["O", "6g", 0.0481, 0.7009, 0.6601]]}}, "values": {"formation_energy_eV_per_atom": -1.41, "energy_above_hull_meV_per_atom": 12, "cohesive_energy_eV_per_atom": 3.07, "band_gap_eV": 1.96, "gap_is_direct": false, "least_direct_gap_eV": 2.01, "density_g_per_cm3": 2.77, "volume_Å3_per_atom": 23.13, "magnetic_order": "none", "dimensions_of_bonding": 3, "is_polar": false, "nearest_neighbours_Å": {"Ba–O": 2.53, "K–O": 2.65}, "neighbours": {"K1": "4 O (3 at 2.70 and 1 at 2.80 Å) [KO₄ tetrahedron]", "K2": "4 O at 2.65 to 3.00 Å [KO₄, with angles of 92 to 131°]", "K3": "4 O at 2.65 to 2.86 Å [KO₄, with angles of 93 to 134°]", "Ba": "4 O (1 at 2.53 and 3 at 2.54 Å) [BaO₄ tetrahedron]", "O1": "8 K (2 at 2.80 and 6 at 2.82 Å)", "O2": "1 Ba at 2.53 Å and 6 K (3 at 2.65 and 3 at 3.00 Å)", "O3": "1 Ba at 2.54 Å and 6 K at 2.65 to 2.86 Å"}, "shortest_distances_of_other_pairs_Å": {"K–K": 3.19, "K–Ba": 3.43}, "lowest_mixture_of_other_formulas": [{"formula": "K2O", "space_group": "Fm-3m", "share_of_atoms": 0.84, "formation_energy_eV_per_atom": -1.167, "structure_is_from": "the Materials Project"}, {"formula": "BaO", "space_group": "Fm-3m", "share_of_atoms": 0.16, "formation_energy_eV_per_atom": -2.759, "structure_is_from": "the Materials Project"}], "energy_above_that_mixture_meV_per_atom": 12}, "notes_on_the_results": {"notes": ["No moments survive from a start with parallel spins.", "The band gap is indirect, from M to Γ. The least direct gap lies at Γ."]}, "run_times": {"relaxation_and_ground_state": ["The learned potential PET-MAD, first guess at the structure, which DFT may not use (25 atoms): 10 s on 4 vCPUs (Intel Xeon).", "r²SCAN single point (25 atoms, 18 k-points, spin-polarised): 43 s on 4 vCPUs (Intel Xeon).", "r²SCAN single point (25 atoms, 81 k-points): 14 s on 16 vCPUs (Intel Xeon).", "r²SCAN relaxation (25 atoms, 18 k-points, 4 steps): 13 s on 16 vCPUs (Intel Xeon).", "r²SCAN single point with band energies, 2 runs (25 atoms, 18 k-points): 8 s (bands at 25 k-points) and 24 s (bands at 38 k-points) on 16 vCPUs (Intel Xeon).", "Together these used 19 vCPU-minutes."]}}